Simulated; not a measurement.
{"formula": "C12H17NO6", "space_group": "P2_1", "property": "Bader charges", "method": {"name": "r²SCAN+rVV10, with Bader's analysis of the density", "program": "our DFT code", "known_error": "In our tests on over 100 crystals, our DFT code's and VASP's mean charges of an element differed by 0.01 e in the median, and by about 0.3 e at most, in perchlorates, where our DFT code's match a calculation with all the electrons."}, "notes": ["Sites are numbered by element in the order of the structure's list, and are given only where an element's atoms differ by 0.05 e or more.", "A Bader charge is not an oxidation state: in a salt it's usually smaller, and in an alloy it also counts how the atoms share the space.", "Our own script averages the atoms' charges, and gives any maximum of the density on a bond between two like atoms of a non-metal or metalloid to those atoms.", "The remaining notes are on the crystal's structure and ground state.", "The gap in r²SCAN+rVV10 is typically 20 to 30% too narrow, by our tests."], "values": {"mean_charges_e": {"C": 0.38, "H": 0.24, "O": -1.23, "N": -1.15}, "charges_of_unlike_sites_e": {"C1": -0.03, "C2": 1.74, "C3": 0.52, "C4": 0.32, "C5": -0.06, "C6": -0.06, "C7": 0.54, "C8": 1.7, "C9": -0.05, "C10": -0.03, "C11": -0.03, "C12": -0.03, "H1": 0.05, "H2": 0.02, "H3": 0.03, "H4": 0.63, "H5": 0.59, "H6": 0.06, "H7": 0.5, "H8": 0.51, "H9": 0.06, "H10": 0.07, "H11": 0.06, "H12": 0.66, "H13": 0.08, "H14": 0.51, "H15": 0.05, "H16": 0.07, "H17": 0.06, "O1": -1.2, "O2": -1.28, "O3": -1.26, "O4": -1.15, "O5": -1.28, "O6": -1.25}, "mean_basin_volumes_Å3": {"C": 8.7, "H": 4.9, "O": 16.3, "N": 12.4}}, "structure": {"cell": {"a": 6.32, "b": 13.448, "c": 7.467, "beta": 108.56}, "sites": [["C", "2a", 0.0122, 0, 0.1804], ["C", "2a", 0.1306, 0.8034, 0.8595], ["C", "2a", 0.1738, 0.8339, 0.6775], ["C", "2a", 0.2285, 0.4699, 0.8525], ["C", "2a", 0.2741, 0.113, 0.8348], ["C", "2a", 0.3062, 0.1069, 0.6591], ["C", "2a", 0.322, 0.7557, 0.6251], ["C", "2a", 0.362, 0.7871, 0.4429], ["C", "2a", 0.3608, 0.5097, 0.2026], ["C", "2a", 0.3901, 0.5168, 0.0256], ["C", "2a", 0.4262, 0.0685, 0.9913], ["C", "2a", 0.4878, 0.0544, 0.6408], ["H", "2a", 0.0253, 0.0808, 0.1892], ["H", "2a", 0.0696, 0.975, 0.0647], ["H", "2a", 0.1214, 0.9683, 0.3119], ["H", "2a", 0.1512, 0.3327, 0.4194], ["H", "2a", 0.1472, 0.6501, 0.4753], ["H", "2a", 0.1309, 0.152, 0.851], ["H", "2a", 0.1587, 0.3301, 0.7344], ["H", "2a", 0.1731, 0.3308, 0.9636], ["H", "2a", 0.1911, 0.1427, 0.5363], ["H", "2a", 0.2654, 0.9045, 0.7043], ["H", "2a", 0.2217, 0.4681, 0.2201], ["H", "2a", 0.2512, 0.7688, 0.1674], ["H", "2a", 0.2782, 0.4893, 0.7301], ["H", "2a", 0.4088, 0.3351, 0.9046], ["H", "2a", 0.4039, 0.0743, 0.129], ["H", "2a", 0.4832, 0.7538, 0.7371], ["H", "2a", 0.4881, 0.5477, 0.496], ["O", "2a", 0.0293, 0.3455, 0.4703], ["O", "2a", 0.0669, 0.2915, 0.146], ["O", "2a", 0.2135, 0.7497, 0.2931], ["O", "2a", 0.2222, 0.6605, 0.6086], ["O", "2a", 0.3017, 0.7943, 1.0047], ["O", "2a", 0.4868, 0.3429, 0.5603], ["N", "2a", 0.2444, 0.3582, 0.8658]], "relaxed_in": "r²SCAN+rVV10", "starting_structure": "a measured one from the Crystallography Open Database"}, "ground_state": {"method": "r²SCAN+rVV10", "program": "our DFT code", "energy_above_hull_meV_per_atom": 148, "magnetic_order": "none"}, "run_times": {"this_property": ["Our DFT code, r²SCAN+rVV10 single point with Bader charges (72 atoms, 60 k-points): 74 s on 16 vCPUs (Intel Xeon)."]}}